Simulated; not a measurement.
{"formula": "La4InSnO", "space_group": "Cmcm", "property": "Bader charges", "method": {"name": "r²SCAN, with Bader's analysis of the density", "program": "our DFT code", "known_error": "In our tests on over 100 crystals, our DFT code's and VASP's mean charges of an element differed by 0.01 e in the median, and by about 0.3 e at most, in perchlorates, where our DFT code's match a calculation with all the electrons."}, "notes": ["Sites are numbered by element in the order of the structure's list, and are given only where an element's atoms differ by 0.05 e or more.", "A Bader charge is not an oxidation state: in a salt it's usually smaller, and in an alloy it also counts how the atoms share the space.", "Our own script averages the atoms' charges, and gives any maximum of the density on a bond between two like atoms of a non-metal or metalloid to those atoms.", "Electrons between the atoms, as in an electride, count as an atom's unless the density has a maximum there.", "The values leave out spin–orbit coupling."], "caution": "The crystal's structure or ground state is in some doubt; see the notes after the results.", "structure": {"cell": {"a": 6.893, "b": 17.795, "c": 6.882}, "sites": [["La", "4c", 0, 0.0652, 0.25], ["La", "4c", 0, 0.4213, 0.25], ["La", "8d", 0.25, 0.25, 0], ["In", "4c", 0, 0.8851, 0.25], ["Sn", "4c", 0, 0.6114, 0.25], ["O", "4c", 0, 0.2728, 0.25]], "relaxed_in": "r²SCAN", "starting_structure": "a calculated one from the Alexandria database"}, "values": {"mean_charges_e": {"La": 1.33, "In": -1.9, "Sn": -2.0, "O": -1.44}, "charges_of_unlike_sites_e": {"La1": 1.26, "La2": 1.47, "La3": 1.3}, "mean_basin_volumes_Å3": {"La": 26.3, "In": 44.5, "Sn": 47.4, "O": 13.8}}, "ground_state": {"method": "r²SCAN", "program": "our DFT code", "energy_above_hull_meV_per_atom": 71, "magnetic_order": "ferromagnetic"}, "notes_on_the_results": {"notes": ["The remaining notes are on the crystal's structure and ground state.", "DFT often gives a metal weak moments that the real one lacks, so this one's may not be real."]}, "run_times": {"this_property": ["Our DFT code, r²SCAN single point with Bader charges (14 atoms, 200 k-points, spin-polarised): 49 s on 16 vCPUs (AMD EPYC)."]}}